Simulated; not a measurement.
{"formula": "NbCrGaC", "space_group": "P-3m1", "property": "optical response and colour of a metal", "method": {"name": "r²SCAN", "program": "dft", "known_error": "In our tests on 21 metals, its reflectance near 633 nm missed the measured one by 4 percentage points in the median, but by 19 to 28 in copper, TiN and AuAl₂, and in an earlier test by 38 in VN."}, "notes": ["The spectrum is that of independent particles, without local fields or spin–orbit coupling. The free electrons' damping isn't calculated, but taken as 0.1 eV. The transitions between bands are smeared by 0.1 eV, and their lifetimes, which would smooth peaks and dips, are left out.", "A reflectance is a flat surface's at normal incidence, and the colour is that of its mirror reflection in daylight. They and ε are means over polarisations. The film is free-standing and has that mean ε, and the sunlight is AM1.5G. The sphere is far smaller than the wavelength, and a value for a range is a mean over photon energy.", "These are the figures of the magnetic order that is given, and can change much with that order. The plasma energy and colour can be far off if the moments are false.", "The lowest plasmon is taken as the first energy at which ε₁ rises through zero with an ε₂ under 2, or under 5 if that zero is sharp. The strongest peak of energy loss can lie far higher. Over 8 eV ε₁ often grazes zero, so the plasmon can be many eV wide, and another zero could have counted. Its energy hasn't been tested against measurement.", "The remaining notes are on the crystal's structure and ground state.", "r²SCAN puts the magnetic metals Cr, Fe and Co too low in energy beside many of their compounds, so one that has been made can seem unstable, most of all where that element is among its competing phases.", "r²SCAN can give a metal moments that are too large, or that the real one lacks, and can choose the wrong order."], "values": {"unscreened_plasma_energy_of_free_electrons_eV": 2.88, "least_unscreened_plasma_energy_over_polarisations_eV": 1.0, "polarisation_of_plasmon_and_onset": "across c", "lowest_plasmon_eV": 18.28, "interband_onset_eV": null, "reflectance_percent": {"450 nm": 50, "550 nm": 54, "633 nm": 50, "650 nm": 50}, "permittivity_at_633_nm": {"ε1": 8.0, "ε2": 21}, "interband_ε2": {"0.5 eV": 39, "0.75 eV": 50, "1 eV": 31, "1.25 eV": 37, "1.5 eV": 24, "2 eV": 21, "3 eV": 18, "5 eV": 14}, "colour_CIELAB": {"L*": 78, "a*": -2, "b*": 2, "C*": 3}, "sunlight_absorbed_by_an_opaque_piece_percent": 45, "daylight_through_a_10_nm_film_percent": 20, "width_of_hyperbolic_range_eV": 0.01, "absorption_of_a_small_sphere_in_water_um2_per_um3": {"400 to 700 nm": 11, "700 to 1350 nm": 4.3}, "mean_interband_ε2_from_800_to_2500_nm": 38}, "structure": {"cell": {"a": 3.075, "c": 13.09}, "sites": [["Nb", "2d", "1/3", "2/3", 0.0954], ["Cr", "2d", "1/3", "2/3", 0.4244], ["Ga", "2d", "1/3", "2/3", 0.7351], ["C", "1a", 0, 0, 0], ["C", "1b", 0, 0, 0.5]], "relaxed_in": "r²SCAN", "starting_structure": "a calculated one from the Open Quantum Materials Database"}, "ground_state": {"method": "r²SCAN", "program": "dft", "energy_above_hull_meV_per_atom": 55, "magnetic_order": "antiferromagnetic"}, "notes_on_the_results": {"notes": ["The free electrons' plasma energy is 2.88 eV (3.5 across c and 1.0 along c). The plasmon is given for light polarised across c, where the crystal conducts best. That polarisation's ε₁ first rises through zero at 0.39 eV, but with an ε₂ of 36 that is too damped to count as a plasmon. The lowest zero that is sharp, or has little loss, is the plasmon at 18.28 eV.", "Up to 8 eV, the mean ε₂ of the transitions between bands has local peaks of 56 at 0.7 eV and 15 at 4.6 eV. For light polarised across c, the ε₂ of the transitions between bands is already over 1 at 0.3 eV, the lowest energy that is looked at, so no onset is given. A clear window, in which it stays under 1 just above the plasmon, is looked for only where the plasmon lies under 5 eV.", "At 633 nm, depending on the polarisation, it reflects 53% across c and 44% along c, a contrast of 9 points.", "Between 0.5 and 5 eV, a small sphere of it in water absorbs with its most prominent peak at 4.24 eV, where its cross-section for each volume is 33 μm² per μm³ and ε is 1.1 + 12i for the polarisation that absorbs most. The sphere's plasmon needs ε₁ near −3.5 and a small ε₂.", "From 3.28 eV to 3.70 eV, ε₁ is negative for one polarisation and positive for another, and that is the widest of several such stretches. But to count as hyperbolic it has to be larger in size than ε₂ in both, and no such range is 0.05 eV wide. Within that stretch it comes nearest at 3.56 eV, where ε is −1.2 + 13i across c and 2.7 + 13i along c."]}, "run_times": {"this_property": ["r²SCAN single point with independent-particle optics (8 atoms, 972 k-points, 99 bands, k·p interpolation between the k-points, spin-polarised): 55 s on 16 vCPUs (AMD EPYC)."]}}